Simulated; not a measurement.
{"material": "amorphous Si₁₆Se₇₃Te₁₁", "family": "selector and phase-change alloys", "design": {"base": "Se", "second": "Te", "second_percent": 11, "third": "Si", "third_percent": 16, "fourth": null, "fourth_percent": 0}, "nominal_atomic_percent": {"Se": 73.0, "Si": 16.0, "Te": 11.0}, "method": "One cell of this glass, which learned potentials quenched from the melt and DFT then relaxed. One cell's values scatter about the glass's. The melts were cooled under a load, which was chosen to bring six trial glasses near their measured densities. So fast a quench leaves more disorder than a real glass has, and the composition may really crystallise or unmix. VASP then calculated the cells in r²SCAN+rVV10 at one k-point, without spin. A cell counts as relaxed if no force is over 0.15 eV/Å. A learned potential proposes how the ions follow a strain or a field, and directions in which it slides are pinned. That can leave one cell's modulus a fifth too high. The moduli are Voigt's averages, an upper bound. Neighbours are counted within 0.4 Å of the sum of their covalent radii but not across four-membered rings, and their means are over the atoms. The mean bond length averages each kind of bond's median. The formation energy is from the elements' crystals and molecules, whose runs had their own cutoff and k-meshes, with no correction. The electrons' responses are plain r²SCAN's. The spectrum is of independent electrons on a finer mesh, with the empty bands raised by HSE06's shift. Tauc's line is fitted where α is 100,000 to 400,000 per cm. The index is at 1550 nm, from that spectrum alone. The index leaves out the defects' absorption, below the Tauc gap or under 0.25 eV in r²SCAN. A nearly gapless cell's index can be a fifth from the others'.", "check_against_measurements": {"summary": "Against measurements on chalcogenide films and glasses, this method's mean error, and its root-mean-square error in a change, were: density 3% low and 4% (32 cases, and 1 with no value); Young's modulus 14% low and 20% (32 cases); index 7% high and 11% (18 cases); dielectric constant κ 4% high and 24% (8 cases, and 2 with no value); Tauc gap 22% low and 29% (27 cases). Over amorphous materials of all sorts, they were 1% high and 2% for 50 bond lengths, and 1% high and 13% for 53 coordination numbers. Between like materials the Tauc gap did no better than predicting no change. There were too few cases to judge dielectric constant κ. No formation energy or thermal conductivity was compared.", "properties": {"density": {"bar": "met", "least_change_taken_as_resolved": "10%"}, "Young's modulus": {"bar": "missed, with an error in a change of 20%, against a bar of 13% and 44% for predicting no change", "least_change_taken_as_resolved": "22%"}, "refractive index": {"bar": "missed, with an error in a change of 11%, against a bar of 3.5% and 22% for predicting no change", "least_change_taken_as_resolved": "13%"}, "mean bond length": {"bar": "missed, with an error in a change of 2.7% among films, against a bar of 2% and 22% for predicting no change", "least_change_taken_as_resolved": "4%"}, "mean coordination number": {"bar": "missed, with an error in a change of 13% (15% among films), against a bar of 10% and 69% for predicting no change", "least_change_taken_as_resolved": "17%"}}, "failed": {"Tauc gap, between like materials": "an error in a change of 29%, against a bar of 9% and 24% for predicting no change"}}, "atoms_in_the_cell": {"Se": 73, "Si": 16, "Te": 11}, "density_g_per_cm3": 4.07, "youngs_modulus_gpa": 13.659, "mean_coordination": 2.36, "mean_bond_length_angstrom": 2.367, "formation_energy_ev_per_atom": -0.145, "bulk_modulus_gpa": 11.072, "shear_modulus_gpa": 5.276, "failures": [], "structure_from_the_learned_potential": {"cubic_cell_side_angstrom": 14.57, "positions_angstrom": {"Se": [[13.403, 11.586, 7.712], [13.17, 7.858, 5.328], [2.143, 7.783, 10.352], [1.729, 9.594, 7.258], [1.808, 6.325, 4.71], [7.098, 13.537, 9.801], [0.414, 8.882, 2.144], [3.664, 7.207, 0.048], [4.707, 10.653, 10.126], [7.672, 1.538, 2.294], [12.468, 10.088, 4.604], [0.25, 0.14, 7.086], [9.635, 5.991, 13.737], [5.639, 6.461, 13.56], [5.218, 7.193, 11.35], [8.136, 2.774, 13.386], [4.709, 1.572, 3.745], [11.925, 9.791, 12.584], [6.23, 4.802, 1.658], [1.236, 13.578, 14.301], [13.59, 5.538, 2.358], [0.787, 3.296, 8.718], [0.51, 8.954, 9.156], [2.8, 12.987, 4.074], [14.463, 5.194, 5.933], [8.182, 9.657, 11.269], [6.016, 1.208, 6.871], [4.719, 5.035, 3.401], [2.854, 2.202, 12.872], [13.427, 2.049, 3.861], [0.958, 4.87, 13.497], [3.589, 10.664, 3.084], [11.216, 8.473, 1.415], [7.46, 7.094, 5.853], [8.099, 9.057, 8.936], [14.553, 0.99, 0.486], [11.115, 4.689, 5.08], [9.642, 6.146, 11.266], [11.139, 14.154, 6.094], [12.664, 11.68, 1.278], [11.776, 4.448, 8.757], [5.363, 10.23, 13.559], [0.834, 2.02, 2.461], [7.279, 4.14, 10.469], [11.865, 13.624, 13.017], [11.06, 3.041, 1.206], [4.705, 2.013, 14.413], [2.76, 6.525, 8.412], [1.806, 11.298, 12.548], [5.865, 2.189, 10.55], [8.567, 12.837, 8.087], [11.757, 3.181, 12.343], [12.838, 11.92, 11.846], [9.633, 12.587, 3.213], [6.277, 5.475, 8.828], [13.499, 6.279, 11.011], [9.014, 1.965, 8.45], [1.276, 14.293, 10.63], [6.308, 12.633, 1.508], [6.305, 11.973, 5.3], [7.317, 9.527, 2.697], [4.606, 13.659, 12.393], [9.125, 11.173, 14.295], [0.606, 12.149, 4.386], [2.592, 11.797, 7.628], [9.922, 2.691, 4.64], [7.152, 4.895, 6.658], [10.068, 9.876, 8.056], [11.874, 0.068, 9.467], [2.378, 5.348, 0.696], [8.391, 5.322, 2.44], [11.669, 8.241, 8.68], [9.78, 14.069, 11.884]], "Si": [[10.123, 3.785, 13.846], [12.806, 13.776, 7.605], [10.064, 14.561, 8.068], [12.861, 9.719, 2.42], [8.225, 11.436, 1.798], [6.973, 1.063, 8.936], [0.662, 12.471, 6.662], [9.18, 3.149, 2.543], [11.61, 4.992, 10.992], [11.221, 10.339, 0.112], [2.492, 14.5, 12.561], [5.772, 11.166, 3.213], [5.928, 9.386, 11.546], [13.217, 4.291, 4.223], [3.957, 11.454, 12.169], [14.565, 7.188, 3.605]], "Te": [[3.244, 4.133, 8.911], [13.901, 6.888, 13.435], [4.199, 7.594, 3.375], [3.686, 0.479, 1.629], [3.641, 0.58, 7.617], [7.805, 13.912, 4.413], [5.191, 8.201, 5.934], [8.58, 0.302, 13.986], [10.069, 6.261, 8.24], [2.501, 1.196, 5.024], [0.319, 2.114, 10.88]]}}, "structure_relaxed_by_dft": {"cubic_cell_side_angstrom": 14.594, "positions_angstrom": {"Se": [[13.493, 11.439, 7.771], [12.608, 7.963, 5.417], [2.293, 7.65, 9.703], [1.78, 9.2, 6.497], [1.246, 6.24, 4.851], [7.248, 13.458, 9.485], [14.569, 8.802, 2.259], [3.792, 7.416, 0.195], [4.87, 10.673, 9.951], [7.443, 1.628, 1.955], [12.145, 10.208, 4.698], [0.523, 14.458, 7.103], [9.829, 5.842, 14.007], [5.683, 6.659, 13.595], [5.093, 7.222, 11.386], [8.304, 2.692, 13.358], [4.902, 1.803, 3.83], [11.747, 9.758, 12.732], [6.454, 5.206, 1.854], [1.554, 13.946, 0.064], [13.032, 5.54, 2.515], [1.124, 3.222, 8.522], [0.542, 8.316, 8.29], [2.466, 12.817, 3.798], [14.056, 5.132, 6.046], [8.177, 9.5, 11.394], [6.214, 1.434, 6.886], [4.998, 5.28, 3.68], [2.906, 2.164, 12.842], [13.899, 2.069, 3.718], [1.144, 4.904, 13.832], [3.4, 10.648, 3.13], [10.8, 8.59, 1.547], [7.725, 7.209, 5.976], [8.201, 8.833, 9.077], [14.347, 1.011, 0.146], [10.971, 4.106, 5.39], [9.923, 6.056, 11.569], [11.488, 14.243, 6.044], [12.416, 11.738, 1.348], [12.0, 4.274, 9.041], [5.234, 10.361, 13.448], [0.19, 2.789, 1.522], [7.646, 4.103, 10.549], [11.803, 13.562, 13.013], [11.027, 2.734, 1.41], [4.53, 1.981, 14.545], [3.345, 6.293, 8.075], [1.935, 11.836, 12.152], [6.201, 2.162, 10.594], [8.77, 12.902, 7.748], [12.045, 3.101, 12.675], [12.895, 11.798, 12.066], [9.342, 12.943, 3.109], [6.519, 5.479, 9.009], [13.774, 6.169, 11.19], [9.298, 1.943, 8.487], [0.929, 14.552, 10.847], [5.999, 12.773, 1.461], [5.931, 12.419, 5.237], [7.134, 9.767, 2.767], [4.745, 13.87, 12.142], [8.9, 11.29, 14.303], [0.299, 12.013, 4.268], [2.616, 11.322, 7.203], [9.625, 2.258, 4.721], [7.165, 5.025, 6.751], [10.185, 9.766, 8.27], [12.064, 14.507, 9.48], [2.614, 5.539, 0.951], [8.66, 5.264, 2.656], [11.788, 8.277, 9.142], [9.76, 13.934, 11.76]], "Si": [[10.269, 3.61, 14.038], [13.044, 13.662, 7.633], [10.321, 14.566, 7.986], [12.498, 9.782, 2.514], [7.989, 11.654, 1.775], [7.232, 1.067, 8.906], [0.664, 12.226, 6.532], [9.097, 2.986, 2.625], [11.876, 4.881, 11.26], [10.961, 10.409, 0.176], [2.497, 14.349, 12.499], [5.563, 11.374, 3.263], [5.904, 9.388, 11.515], [12.99, 4.083, 4.277], [4.136, 11.679, 11.892], [14.045, 7.18, 3.773]], "Te": [[3.585, 3.921, 8.872], [14.084, 6.906, 13.602], [4.219, 7.718, 3.913], [3.36, 0.708, 1.859], [3.934, 0.484, 7.529], [7.402, 14.36, 4.102], [5.598, 8.538, 6.235], [8.592, 0.179, 13.841], [10.421, 6.179, 8.435], [2.786, 1.605, 5.235], [0.427, 2.493, 10.827]]}}, "run_times": ["melt and quench on a learned NEP in LAMMPS, and an anneal on PET-MAD-S 1.6, 6 runs (100 atoms): 922 to 1,114 s each on 4 vCPUs (AMD EPYC).", "r²SCAN+rVV10 relaxation in VASP, 6 runs (100 atoms): 410 to 3,021 s each on 16 vCPUs (AMD EPYC, Intel Xeon).", "r²SCAN response to a field in VASP, 2 runs (100 atoms): 1,105 to 3,816 s each on 16 vCPUs (AMD EPYC, Intel Xeon).", "r²SCAN+rVV10 force constants in VASP, 2 runs (100 atoms): 635 to 672 s each on 16 vCPUs (Intel Xeon).", "r²SCAN+rVV10 elastic constants in VASP, 6 runs (100 atoms): 740 to 1,695 s each on 16 vCPUs (AMD EPYC, Intel Xeon).", "HSE06 levels in VASP, 4 runs (100 atoms): 160 to 184 s each on 16 vCPUs (AMD EPYC, Intel Xeon).", "r²SCAN optical spectrum in VASP, 4 runs (100 atoms): 499 to 811 s each on 16 vCPUs (AMD EPYC, Intel Xeon).", "r²SCAN response to a field in VASP, with no result, 2 runs: 83 to 91 s each on 16 vCPUs (AMD EPYC, Intel Xeon)."]}